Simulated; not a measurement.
{"formula": "GaPO4", "space_group": "P3_121", "property": "Bader charges", "method": {"name": "r²SCAN, with Bader's analysis of the density", "program": "our DFT code", "known_error": "In our tests on over 100 crystals, our DFT code's and VASP's mean charges of an element differed by 0.01 e in the median, and by about 0.3 e at most, in perchlorates, where our DFT code's match a calculation with all the electrons."}, "notes": ["A Bader charge is not an oxidation state: in a salt it's usually smaller, and in an alloy it also counts how the atoms share the space.", "Our own script averages the atoms' charges, and gives any maximum of the density on a bond between two like atoms of a non-metal or metalloid to those atoms.", "The remaining notes are on the crystal's structure and ground state.", "The gap in r²SCAN is typically 20 to 30% too narrow, by our tests."], "values": {"mean_charges_e": {"Ga": 2.08, "P": 3.91, "O": -1.5}, "mean_basin_volumes_Å3": {"Ga": 8.5, "P": 2.7, "O": 16.4}}, "structure": {"cell": {"a": 4.905, "c": 11.081}, "sites": [["Ga", "3a", 0.4562, 0, "1/3"], ["P", "3b", 0.4561, 0, "5/6"], ["O", "6c", 0.0887, 0.681, 0.2746], ["O", "6c", 0.1345, 0.726, 0.7951]], "relaxed_in": "r²SCAN", "starting_structure": "a measured one from the Crystallography Open Database"}, "ground_state": {"method": "r²SCAN", "program": "our DFT code", "energy_above_hull_meV_per_atom": 0, "magnetic_order": "none"}, "run_times": {"this_property": ["Our DFT code, r²SCAN single point with Bader charges (18 atoms, 243 k-points): 28 s on 4 vCPUs (AMD EPYC)."]}}